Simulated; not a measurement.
{"formula": "Fr2Ga2As2Se", "space_group": "C2/m", "property": "spin–orbit splittings at the band edges", "method": {"name": "r²SCAN with spin–orbit coupling", "program": "dft", "known_error": "In our tests on 11 semiconductors with no atom heavier than tellurium, r²SCAN's split-off energies were typically 5% under the measured ones (in Carrier and Wei, arXiv:cond-mat/0403409), while its gaps are usually too narrow, and its spin splittings have had only one test against measurement (Sakano et al., arXiv:1205.3005)."}, "notes": ["The bands, and so the gap, were made self-consistent with spin–orbit coupling, with no atom moved.", "The crystal has an inversion, which with time reversal keeps every level twofold, so no band's spins are split.", "Coordinates of k are in the reciprocal axes of the conventional cell.", "The remaining notes are on the crystal's structure and ground state.", "Nearly all the compounds of Fr from which the hull is built are copies of like elements' compounds, so a missing competing phase is likelier than usual."], "caution": "Some of these results are doubtful; see the notes after them.", "values": {"r²SCAN_gap_without_the_coupling_eV": 0.71, "r²SCAN_gap_with_the_coupling_eV": 0.66, "valence_top_at": "Γ", "conduction_bottom_at": "zone-boundary point k = (1, 0, −0.5)", "valence_spin_splitting_meV": 0, "valence_spin_splitting_coefficient_α_eV_Å": 0, "conduction_spin_splitting_meV": 0, "conduction_spin_splitting_coefficient_α_eV_Å": 0}, "structure": {"cell": {"a": 13.963, "b": 4.117, "c": 9.135, "beta": 122.58}, "sites": [["Fr", "4i", 0.4243, 0, 0.6431], ["Ga", "4i", 0.1937, 0, 0.0591], ["As", "4i", 0.1957, 0, 0.7832], ["Se", "2a", 0, 0, 0]], "relaxed_in": "r²SCAN+rVV10", "starting_structure": "a guess, made by putting other elements into a known structure and scaling its cell"}, "ground_state": {"method": "r²SCAN+rVV10", "program": "dft", "energy_above_hull_meV_per_atom": 81, "magnetic_order": "none"}, "notes_on_the_results": {"notes": ["Without the coupling, the valence edge at Γ has three levels within 744 meV. With it, the second pair of levels there lies 369 meV lower than the first, and the third 863 meV lower. The closest fit to one threefold level has a split-off energy of 373 meV. That doesn't count as a value, since levels so far apart may be unrelated, and fit by chance.", "Without the coupling, the conduction edge isn't a threefold level that lies clear of the other bands, so it gets no split-off energy.", "The remaining notes are on the crystal's structure and ground state.", "At its size, the gap in r²SCAN+rVV10 is typically 20 to 40% too narrow, by our tests, and can be under half the real one."]}, "run_times": {"this_property": ["r²SCAN single point, 2 runs (7 atoms): 18 s (48 k-points) and 48 s (200 k-points) on 4 vCPUs (Intel Xeon).", "r²SCAN single point with band energies (7 atoms, 108 k-points, bands at 169 k-points): 17 s on 16 vCPUs (Intel Xeon).", "r²SCAN single point with band energies (7 atoms, 108 k-points, bands at 30 k-points): 26 s on 4 vCPUs (Intel Xeon).", "r²SCAN+SOC single point with band energies (7 atoms, 81 k-points, with a search for the band edges over many further k-points): 2.5 min on 16 vCPUs (Intel Xeon).", "Together these used 51 vCPU-minutes."]}}